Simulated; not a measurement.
{"material": "amorphous Sr₀.₉Hf₀.₁O₁.₁ on Ge", "family": "amorphous insulators on silicon, germanium and other cubic channels", "design": {"channel": "Ge", "host": "Sr", "guest": "Hf", "share": 0.1, "nitrogen": 0}, "what": "one periodic stack of amorphous Sr₀.₉Hf₀.₁O₁.₁ and Ge(001), with two interfaces", "formula": "Hf6Sr53Ge88O81", "method": "A stack is periodic, with two abrupt interfaces on Ge(001), and has no native oxide, interlayer, hydrogen or fixed charge. The insulator has just enough extra anions to take the electrons of the faces' cut bonds. The insulator was melted and quenched between the faces by the learned potential PET-MAD, with every mass set to 25 u, under restraints that keep the channel whole, its back bonds free of anions, the anions apart and the film unpolarised. Then r²SCAN relaxed it for up to about eight steps at one k-point, with the channel's inner planes held, and lined up the two sides by the potentials at their atoms. The insulator's edges are medians over 6 cells of the glass alone, which PET-MAD quenched and r²SCAN relaxed. They are from PBE0 with 1/ε∞ of exact exchange, in one snapshot of PET-MAD's zero-point and 300 K vibrations. The channel's edges are HSE06's at r²SCAN's lattice, with the valence edge raised as spin–orbit coupling raises r²SCAN's. The code is our DFT code, but for the channel's lattice and spin–orbit shift and the glass's ε∞, which are VASP's.", "check_against_measurements": {"summary": "This method failed its check, against internal photoemission from one group on 12 channels and photoemission from seven groups on silicon. Between channels, a change in the insulator's conduction edge over the channel's valence edge was 0.68 eV off (root mean square), where 0.5 was allowed and predicting no change gives 0.70. A change of insulator was 0.69 eV off for electrons, against 0.64, and 0.87 for holes, against 0.92. Without silica, both were about twice as far off as predicting no change. Against internal photoemission, the conduction edges of insulators other than silica lay 0.5 eV too low on silicon, on average, and 0.5 eV too high on germanium. Barriers for holes were 0.7 eV too high on average, and Al₂O₃'s and HfO₂'s on silicon 0.9 to 2.3 eV too high. Nine of the alloy channels weren't compared, SiGe among them. The channel's gap, which the barrier for electrons subtracts, is unchecked, as are the density, the permittivity and the bonds.", "properties": {}}, "caveats": ["The potential feels no long-range field, and it sets where the ions near the interface end up, and so the interface's dipole. Melting eight pairs again in r²SCAN moved their mean barriers by up to 0.7 eV, and the standard errors leave that out.", "A stack has a gap if r²SCAN gives it over 0.3 eV at its one k-point. The others are averaged in, and the mean is unsound if they are the majority.", "By our own rule, a cell is partly crystallised if its cations' strongest Bragg peak is over half a perfect crystal's. Glassy ones have 0.15 to 0.4 of it, and some lie between.", "The hybrid's gaps of these glasses can miss those of real films by about 2 eV either way. Silica's is 9.9 eV against a measured 8.9 (Afanas'ev and Stesmans, 2000)."], "this_stack": {"electron_barrier_ev": 1.793, "hole_barrier_ev": 1.937, "r2scan_gap_at_one_k_point_ev": 0.985}, "mean_of_all_stacks": {"electron_barrier_ev": 1.905, "hole_barrier_ev": 1.825, "percent_with_a_gap": 90.0}, "partly_crystallised": false, "strongest_bragg_peak_of_the_cations": 0.361, "mean_atom_of_the_channel_faces": {"bonds_to_insulator_anions": 2.062, "bonds_to_insulator_cations": 0.0, "bonds_along_the_face": 0.0, "share_with_under_four_bonds": 0.0}, "largest_force_left_ev_angstrom": 0.127, "quench_ps": 13.8, "structure_from_learned_potential": {"lattice_angstrom": [[11.361, 0.0, 0.0], [0.0, 11.361, 0.0], [0.0, 0.0, 36.247]], "sites_fractional": [["Ge", 0.987, 0.9918, 0.3923], ["Ge", 0.2751, 0.2688, 0.3953], ["Ge", 0.0171, 0.5221, 0.3954], ["Ge", 0.2349, 0.7296, 0.394], ["Ge", 0.5138, 0.019, 0.3932], ["Ge", 0.7359, 0.2324, 0.3924], ["Ge", 0.485, 0.4769, 0.3923], ["Ge", 0.7745, 0.7626, 0.3914], ["Ge", 0.1292, 0.378, 0.3566], ["Ge", 0.3779, 0.1302, 0.3536], ["Ge", 0.129, 0.8753, 0.3551], ["Ge", 0.3732, 0.6194, 0.3541], ["Ge", 0.6245, 0.371, 0.3531], ["Ge", 0.8759, 0.1259, 0.3523], ["Ge", 0.6252, 0.8739, 0.3549], ["Ge", 0.8824, 0.6243, 0.3527], ["Ge", 0.0037, 0.2543, 0.3154], ["Ge", 0.2523, 0.0018, 0.3153], ["Ge", 0.0033, 0.7532, 0.3139], ["Ge", 0.2482, 0.499, 0.3142], ["Ge", 0.501, 0.2499, 0.3131], ["Ge", 0.7486, 0.999, 0.314], ["Ge", 0.4992, 0.7489, 0.3155], ["Ge", 0.751, 0.4995, 0.315], ["Ge", 0.125, 0.125, 0.2742], ["Ge", 0.375, 0.375, 0.2742], ["Ge", 0.125, 0.625, 0.2742], ["Ge", 0.375, 0.875, 0.2742], ["Ge", 0.625, 0.125, 0.2742], ["Ge", 0.875, 0.375, 0.2742], ["Ge", 0.625, 0.625, 0.2742], ["Ge", 0.875, 0.875, 0.2742], ["Ge", 0.0, 0.0, 0.2351], ["Ge", 0.25, 0.25, 0.2351], ["Ge", 0.0, 0.5, 0.2351], ["Ge", 0.25, 0.75, 0.2351], ["Ge", 0.5, 0.0, 0.2351], ["Ge", 0.75, 0.25, 0.2351], ["Ge", 0.5, 0.5, 0.2351], ["Ge", 0.75, 0.75, 0.2351], ["Ge", 0.125, 0.375, 0.1959], ["Ge", 0.375, 0.125, 0.1959], ["Ge", 0.125, 0.875, 0.1959], ["Ge", 0.375, 0.625, 0.1959], ["Ge", 0.625, 0.375, 0.1959], ["Ge", 0.875, 0.125, 0.1959], ["Ge", 0.625, 0.875, 0.1959], ["Ge", 0.875, 0.625, 0.1959], ["Ge", 0.0, 0.25, 0.1567], ["Ge", 0.25, 0.0, 0.1567], ["Ge", 0.0, 0.75, 0.1567], ["Ge", 0.25, 0.5, 0.1567], ["Ge", 0.5, 0.25, 0.1567], ["Ge", 0.75, 0.0, 0.1567], ["Ge", 0.5, 0.75, 0.1567], ["Ge", 0.75, 0.5, 0.1567], ["Ge", 0.125, 0.125, 0.1175], ["Ge", 0.375, 0.375, 0.1175], ["Ge", 0.125, 0.625, 0.1175], ["Ge", 0.375, 0.875, 0.1175], ["Ge", 0.625, 0.125, 0.1175], ["Ge", 0.875, 0.375, 0.1175], ["Ge", 0.625, 0.625, 0.1175], ["Ge", 0.875, 0.875, 0.1175], ["Ge", 0.9972, 0.0051, 0.0766], ["Ge", 0.2523, 0.2491, 0.0774], ["Ge", 0.008, 0.4952, 0.0772], ["Ge", 0.2443, 0.7556, 0.0767], ["Ge", 0.506, 0.999, 0.0778], ["Ge", 0.7514, 0.247, 0.0778], ["Ge", 0.5016, 0.5043, 0.0773], ["Ge", 0.752, 0.7465, 0.0763], ["Ge", 0.1342, 0.3723, 0.0358], ["Ge", 0.3891, 0.1334, 0.0393], ["Ge", 0.1264, 0.8891, 0.0355], ["Ge", 0.3747, 0.6329, 0.039], ["Ge", 0.6392, 0.3859, 0.0392], ["Ge", 0.8831, 0.1366, 0.0357], ["Ge", 0.6322, 0.8802, 0.037], ["Ge", 0.8918, 0.626, 0.038], ["Ge", 0.0136, 0.2589, 0.989], ["Ge", 0.2729, 0.0081, 0.9985], ["Ge", 0.9918, 0.77, 0.9965], ["Ge", 0.2763, 0.4924, 0.9978], ["Ge", 0.5013, 0.279, 0.0006], ["Ge", 0.777, 0.983, 0.9959], ["Ge", 0.4843, 0.7728, 0.0005], ["Ge", 0.791, 0.4819, 0.9984], ["O", 0.2396, 0.5376, 0.9527], ["O", 0.2626, 0.1567, 0.7283], ["Hf", 0.6829, 0.9715, 0.5351], ["Sr", 0.0179, 0.5077, 0.9337], ["O", 0.2977, 0.792, 0.5871], ["Sr", 0.0005, 0.1829, 0.8303], ["Sr", 0.0878, 0.3073, 0.7415], ["O", 0.5076, 0.8235, 0.8225], ["O", 0.0712, 0.7212, 0.7952], ["O", 0.7489, 0.0389, 0.6705], ["O", 0.6333, 0.1171, 0.4095], ["Sr", 0.9464, 0.9067, 0.7904], ["O", 0.399, 0.9926, 0.6546], ["Hf", 0.4314, 0.3352, 0.6299], ["O", 0.8843, 0.2208, 0.5934], ["Sr", 0.4112, 0.2588, 0.7635], ["Sr", 0.3858, 0.4811, 0.8238], ["Sr", 0.5981, 0.0003, 0.6243], ["O", 0.04, 0.7135, 0.9542], ["O", 0.5268, 0.0076, 0.5602], ["O", 0.9963, 0.5586, 0.8714], ["O", 0.3887, 0.3668, 0.4131], ["O", 0.7579, 0.5453, 0.9552], ["O", 0.7066, 0.3535, 0.8864], ["Sr", 0.4149, 0.835, 0.5334], ["O", 0.7403, 0.7205, 0.4363], ["Sr", 0.787, 0.2206, 0.9353], ["O", 0.0035, 0.0493, 0.4373], ["Sr", 0.2942, 0.5193, 0.7172], ["O", 0.0727, 0.5251, 0.7225], ["Sr", 0.0973, 0.7485, 0.7275], ["Sr", 0.6413, 0.2233, 0.6882], ["Sr", 0.5763, 0.548, 0.543], ["O", 0.2925, 0.2415, 0.6152], ["O", 0.5726, 0.2405, 0.6218], ["O", 0.0199, 0.18, 0.671], ["O", 0.7282, 0.5361, 0.7892], ["O", 0.0479, 0.1074, 0.7675], ["Sr", 0.2846, 0.3057, 0.9269], ["Sr", 0.8939, 0.0955, 0.7183], ["O", 0.7791, 0.2721, 0.4373], ["Sr", 0.4509, 0.9832, 0.7196], ["Sr", 0.0321, 0.7697, 0.8673], ["O", 0.9892, 0.1142, 0.9693], ["Sr", 0.0163, 0.6233, 0.6534], ["O", 0.3968, 0.3909, 0.983], ["O", 0.5444, 0.3174, 0.8153], ["Sr", 0.391, 0.7858, 0.6446], ["O", 0.1536, 0.958, 0.8171], ["O", 0.3677, 0.0692, 0.7945], ["O", 0.389, 0.614, 0.7693], ["O", 0.2887, 0.7771, 0.4367], ["O", 0.2604, 0.086, 0.9561], ["Sr", 0.2848, 0.7731, 0.7989], ["O", 0.4463, 0.3749, 0.6826], ["O", 0.8033, 0.0697, 0.8114], ["O", 0.8295, 0.8022, 0.8717], ["O", 0.9479, 0.3528, 0.7932], ["Sr", 0.9399, 0.4929, 0.5497], ["Sr", 0.7399, 0.302, 0.7819], ["O", 0.5637, 0.107, 0.8777], ["O", 0.4187, 0.6462, 0.5054], ["O", 0.8643, 0.8551, 0.9824], ["O", 0.956, 0.4779, 0.4373], ["O", 0.2517, 0.9584, 0.518], ["O", 0.6129, 0.8608, 0.5], ["O", 0.0741, 0.6564, 0.5234], ["Sr", 0.3134, 0.0449, 0.579], ["Sr", 0.2279, 0.6125, 0.4817], ["O", 0.621, 0.3787, 0.5104], ["O", 0.0859, 0.3033, 0.9469], ["O", 0.215, 0.2078, 0.4349], ["Sr", 0.0764, 0.5111, 0.8094], ["Sr", 0.0113, 0.2734, 0.4556], ["Sr", 0.0993, 0.271, 0.5853], ["Sr", 0.6999, 0.2876, 0.5689], ["O", 0.0994, 0.0516, 0.5858], ["O", 0.8133, 0.6112, 0.6802], ["Sr", 0.5521, 0.4993, 0.9329], ["Sr", 0.7392, 0.4889, 0.4626], ["Sr", 0.6389, 0.5544, 0.6472], ["O", 0.018, 0.2991, 0.52], ["O", 0.4174, 0.8802, 0.9005], ["O", 0.7825, 0.6054, 0.5192], ["O", 0.129, 0.6236, 0.4127], ["Hf", 0.212, 0.0377, 0.7688], ["O", 0.6109, 0.7617, 0.6345], ["O", 0.9336, 0.8789, 0.7259], ["O", 0.5817, 0.1511, 0.7447], ["O", 0.7175, 0.1238, 0.5108], ["O", 0.8789, 0.8787, 0.4047], ["O", 0.4426, 0.4838, 0.602], ["O", 0.241, 0.6473, 0.665], ["Sr", 0.2175, 0.1121, 0.666], ["O", 0.1816, 0.175, 0.8833], ["O", 0.9695, 0.7875, 0.6142], ["Sr", 0.5018, 0.0304, 0.9395], ["Sr", 0.9422, 0.1048, 0.5381], ["O", 0.1324, 0.9264, 0.9061], ["Sr", 0.9031, 0.7336, 0.487], ["O", 0.9315, 0.1164, 0.8929], ["Hf", 0.5643, 0.279, 0.8672], ["O", 0.8847, 0.3628, 0.9791], ["O", 0.331, 0.6685, 0.8606], ["Sr", 0.7525, 0.8262, 0.6926], ["O", 0.7643, 0.9497, 0.5833], ["Hf", 0.0834, 0.0876, 0.9195], ["Sr", 0.7828, 0.5523, 0.8529], ["O", 0.2515, 0.894, 0.7407], ["Sr", 0.8617, 0.5143, 0.7368], ["O", 0.0571, 0.4689, 0.6089], ["Sr", 0.5842, 0.6861, 0.7743], ["O", 0.7445, 0.4903, 0.5953], ["Sr", 0.9223, 0.0219, 0.6261], ["O", 0.8616, 0.9227, 0.511], ["O", 0.7149, 0.0065, 0.9509], ["O", 0.5593, 0.2391, 0.9571], ["Sr", 0.1036, 0.8404, 0.5624], ["O", 0.5304, 0.7114, 0.9587], ["Sr", 0.7438, 0.7494, 0.932], ["Sr", 0.5188, 0.7436, 0.4527], ["O", 0.3747, 0.8858, 0.9833], ["Sr", 0.241, 0.9938, 0.4559], ["Sr", 0.5718, 0.2249, 0.4741], ["Sr", 0.5986, 0.0094, 0.7936], ["Hf", 0.4789, 0.7519, 0.8702], ["Sr", 0.7833, 0.9988, 0.4548], ["O", 0.4567, 0.9804, 0.4359], ["O", 0.6081, 0.8607, 0.7405], ["Sr", 0.7684, 0.0004, 0.8729], ["Sr", 0.7865, 0.736, 0.5906], ["O", 0.6056, 0.6411, 0.885], ["O", 0.5571, 0.5401, 0.4289], ["Sr", 0.2547, 0.7693, 0.9347], ["O", 0.8094, 0.3172, 0.7134], ["Sr", 0.9032, 0.3436, 0.6479], ["Sr", 0.3058, 0.0217, 0.8591], ["O", 0.2451, 0.3896, 0.7835], ["O", 0.4364, 0.3771, 0.8866], ["Sr", 0.2473, 0.5837, 0.5993]]}, "structure_after_r2scan": {"lattice_angstrom": [[11.361, 0.0, 0.0], [0.0, 11.361, 0.0], [0.0, 0.0, 36.247]], "sites_fractional": [["Ge", 0.9838, 0.987, 0.3914], ["Ge", 0.2765, 0.267, 0.395], ["Ge", 0.0183, 0.5235, 0.393], ["Ge", 0.2335, 0.7329, 0.3912], ["Ge", 0.5142, 0.02, 0.3925], ["Ge", 0.7357, 0.2342, 0.3886], ["Ge", 0.4844, 0.4807, 0.3922], ["Ge", 0.7702, 0.7687, 0.3902], ["Ge", 0.1295, 0.3766, 0.3561], ["Ge", 0.376, 0.1283, 0.3532], ["Ge", 0.1263, 0.876, 0.3534], ["Ge", 0.373, 0.6206, 0.3534], ["Ge", 0.6244, 0.378, 0.3521], ["Ge", 0.8745, 0.1219, 0.3509], ["Ge", 0.6244, 0.8773, 0.3536], ["Ge", 0.88, 0.6286, 0.3524], ["Ge", 0.0032, 0.2523, 0.3147], ["Ge", 0.2513, 0.0017, 0.3141], ["Ge", 0.0022, 0.7525, 0.3129], ["Ge", 0.2486, 0.4985, 0.3135], ["Ge", 0.5012, 0.2505, 0.313], ["Ge", 0.7481, 0.9984, 0.3125], ["Ge", 0.4993, 0.749, 0.3146], ["Ge", 0.7525, 0.5021, 0.3137], ["Ge", 0.125, 0.125, 0.2742], ["Ge", 0.375, 0.375, 0.2742], ["Ge", 0.125, 0.625, 0.2742], ["Ge", 0.375, 0.875, 0.2742], ["Ge", 0.625, 0.125, 0.2742], ["Ge", 0.875, 0.375, 0.2742], ["Ge", 0.625, 0.625, 0.2742], ["Ge", 0.875, 0.875, 0.2742], ["Ge", 0.0, 0.0, 0.2351], ["Ge", 0.25, 0.25, 0.2351], ["Ge", 0.0, 0.5, 0.2351], ["Ge", 0.25, 0.75, 0.2351], ["Ge", 0.5, 0.0, 0.2351], ["Ge", 0.75, 0.25, 0.2351], ["Ge", 0.5, 0.5, 0.2351], ["Ge", 0.75, 0.75, 0.2351], ["Ge", 0.125, 0.375, 0.1959], ["Ge", 0.375, 0.125, 0.1959], ["Ge", 0.125, 0.875, 0.1959], ["Ge", 0.375, 0.625, 0.1959], ["Ge", 0.625, 0.375, 0.1959], ["Ge", 0.875, 0.125, 0.1959], ["Ge", 0.625, 0.875, 0.1959], ["Ge", 0.875, 0.625, 0.1959], ["Ge", 0.0, 0.25, 0.1567], ["Ge", 0.25, 0.0, 0.1567], ["Ge", 0.0, 0.75, 0.1567], ["Ge", 0.25, 0.5, 0.1567], ["Ge", 0.5, 0.25, 0.1567], ["Ge", 0.75, 0.0, 0.1567], ["Ge", 0.5, 0.75, 0.1567], ["Ge", 0.75, 0.5, 0.1567], ["Ge", 0.125, 0.125, 0.1175], ["Ge", 0.375, 0.375, 0.1175], ["Ge", 0.125, 0.625, 0.1175], ["Ge", 0.375, 0.875, 0.1175], ["Ge", 0.625, 0.125, 0.1175], ["Ge", 0.875, 0.375, 0.1175], ["Ge", 0.625, 0.625, 0.1175], ["Ge", 0.875, 0.875, 0.1175], ["Ge", 0.9957, 0.0039, 0.0775], ["Ge", 0.2496, 0.2501, 0.078], ["Ge", 0.0073, 0.4941, 0.0778], ["Ge", 0.2433, 0.7543, 0.0776], ["Ge", 0.5047, 0.9987, 0.0785], ["Ge", 0.7497, 0.2474, 0.0782], ["Ge", 0.4994, 0.5044, 0.0782], ["Ge", 0.75, 0.746, 0.0772], ["Ge", 0.1251, 0.3654, 0.0357], ["Ge", 0.3822, 0.1284, 0.0405], ["Ge", 0.1199, 0.8824, 0.0366], ["Ge", 0.3687, 0.6277, 0.0398], ["Ge", 0.6309, 0.382, 0.0401], ["Ge", 0.8761, 0.1296, 0.0368], ["Ge", 0.6268, 0.8756, 0.0377], ["Ge", 0.884, 0.6203, 0.0393], ["Ge", 0.9958, 0.2492, 0.9903], ["Ge", 0.2663, 0.9997, 0.0007], ["Ge", 0.9835, 0.7624, 0.9981], ["Ge", 0.2691, 0.4853, 0.9992], ["Ge", 0.4929, 0.2727, 0.0023], ["Ge", 0.7719, 0.9768, 0.9968], ["Ge", 0.4765, 0.7679, 0.002], ["Ge", 0.7807, 0.4767, 0.9994], ["O", 0.2313, 0.5291, 0.9545], ["O", 0.236, 0.1427, 0.7308], ["Hf", 0.646, 0.9739, 0.5305], ["Sr", 0.0062, 0.4998, 0.934], ["O", 0.259, 0.7881, 0.5913], ["Sr", 0.9813, 0.1655, 0.8307], ["Sr", 0.0587, 0.291, 0.7443], ["O", 0.4888, 0.8074, 0.8221], ["O", 0.0499, 0.7126, 0.7965], ["O", 0.726, 0.0338, 0.6689], ["O", 0.6237, 0.1306, 0.407], ["Sr", 0.9229, 0.8937, 0.7892], ["O", 0.3751, 0.9969, 0.6542], ["Hf", 0.4026, 0.3391, 0.6334], ["O", 0.859, 0.2366, 0.5937], ["Sr", 0.3858, 0.2496, 0.7635], ["Sr", 0.355, 0.4668, 0.8261], ["Sr", 0.5718, 0.0026, 0.6216], ["O", 0.0336, 0.7029, 0.9569], ["O", 0.493, 0.0068, 0.5578], ["O", 0.9771, 0.5509, 0.8721], ["O", 0.3953, 0.3612, 0.4106], ["O", 0.7456, 0.5402, 0.9567], ["O", 0.6851, 0.3516, 0.888], ["Sr", 0.3898, 0.8152, 0.5402], ["O", 0.7243, 0.7163, 0.4325], ["Sr", 0.7728, 0.2134, 0.9345], ["O", 0.0156, 0.0506, 0.4344], ["Sr", 0.2599, 0.5066, 0.7192], ["O", 0.0439, 0.5098, 0.7291], ["Sr", 0.0751, 0.7338, 0.7272], ["Sr", 0.6214, 0.2137, 0.6886], ["Sr", 0.5803, 0.5695, 0.529], ["O", 0.2726, 0.2494, 0.6103], ["O", 0.5577, 0.2703, 0.6243], ["O", 0.0013, 0.1722, 0.6709], ["O", 0.709, 0.5292, 0.7889], ["O", 0.0216, 0.0866, 0.7677], ["Sr", 0.2699, 0.2917, 0.9298], ["Sr", 0.8745, 0.0802, 0.7171], ["O", 0.795, 0.2666, 0.4323], ["Sr", 0.4228, 0.98, 0.7199], ["Sr", 0.0174, 0.7609, 0.8663], ["O", 0.9674, 0.1066, 0.9687], ["Sr", 0.9702, 0.6417, 0.6488], ["O", 0.3886, 0.383, 0.9848], ["O", 0.5214, 0.3099, 0.8163], ["Sr", 0.3578, 0.7878, 0.6476], ["O", 0.1323, 0.9477, 0.8194], ["O", 0.3475, 0.0545, 0.7948], ["O", 0.3624, 0.5958, 0.771], ["O", 0.2838, 0.7838, 0.4338], ["O", 0.2433, 0.0754, 0.9588], ["Sr", 0.2627, 0.76, 0.7999], ["O", 0.3872, 0.3398, 0.6872], ["O", 0.7797, 0.0516, 0.8115], ["O", 0.8118, 0.7891, 0.873], ["O", 0.9217, 0.3331, 0.7957], ["Sr", 0.9184, 0.506, 0.5457], ["Sr", 0.719, 0.2905, 0.7826], ["O", 0.5512, 0.103, 0.8803], ["O", 0.3909, 0.6461, 0.5021], ["O", 0.8582, 0.8492, 0.9833], ["O", 0.9648, 0.4771, 0.4354], ["O", 0.2377, 0.9439, 0.5176], ["O", 0.5964, 0.812, 0.516], ["O", 0.0469, 0.6686, 0.5203], ["Sr", 0.2841, 0.048, 0.576], ["Sr", 0.2024, 0.6256, 0.4789], ["O", 0.6164, 0.3816, 0.5057], ["O", 0.0712, 0.296, 0.9494], ["O", 0.229, 0.2109, 0.4371], ["Sr", 0.045, 0.5, 0.8072], ["Sr", 0.0205, 0.2758, 0.4544], ["Sr", 0.0718, 0.2786, 0.5823], ["Sr", 0.6756, 0.3083, 0.5682], ["O", 0.0669, 0.0595, 0.5798], ["O", 0.7817, 0.6025, 0.6779], ["Sr", 0.54, 0.4902, 0.9336], ["Sr", 0.7448, 0.4807, 0.456], ["Sr", 0.6131, 0.5674, 0.6384], ["O", 0.9942, 0.3011, 0.5182], ["O", 0.4085, 0.8728, 0.901], ["O", 0.7786, 0.6015, 0.5074], ["O", 0.1275, 0.6277, 0.4093], ["Hf", 0.1893, 0.0229, 0.7703], ["O", 0.5847, 0.7778, 0.6299], ["O", 0.9049, 0.8602, 0.724], ["O", 0.5578, 0.1403, 0.7448], ["O", 0.6616, 0.1181, 0.5001], ["O", 0.874, 0.8802, 0.4078], ["O", 0.4083, 0.5022, 0.6168], ["O", 0.1961, 0.6544, 0.6701], ["Sr", 0.2071, 0.1315, 0.6668], ["O", 0.1664, 0.1634, 0.8858], ["O", 0.9273, 0.7998, 0.609], ["Sr", 0.4916, 0.0218, 0.9406], ["Sr", 0.9027, 0.1123, 0.5386], ["O", 0.1179, 0.9151, 0.9075], ["Sr", 0.8832, 0.7513, 0.4808], ["O", 0.9145, 0.1021, 0.8931], ["Hf", 0.5461, 0.2733, 0.868], ["O", 0.8688, 0.3553, 0.9805], ["O", 0.3106, 0.6621, 0.8636], ["Sr", 0.721, 0.822, 0.6903], ["O", 0.7373, 0.9838, 0.5769], ["Hf", 0.0657, 0.0747, 0.9204], ["Sr", 0.7642, 0.5505, 0.8532], ["O", 0.2287, 0.8795, 0.7426], ["Sr", 0.8321, 0.507, 0.7348], ["O", 0.0261, 0.4757, 0.6093], ["Sr", 0.5578, 0.6715, 0.7728], ["O", 0.711, 0.524, 0.5838], ["Sr", 0.8977, 0.0266, 0.624], ["O", 0.8248, 0.937, 0.5058], ["O", 0.7055, 0.0002, 0.9528], ["O", 0.5499, 0.2289, 0.9596], ["Sr", 0.0784, 0.8437, 0.5597], ["O", 0.522, 0.7068, 0.9604], ["Sr", 0.7303, 0.7431, 0.9334], ["Sr", 0.508, 0.7466, 0.4544], ["O", 0.367, 0.8798, 0.9847], ["Sr", 0.2418, 0.9919, 0.4558], ["Sr", 0.533, 0.2458, 0.4684], ["Sr", 0.575, 0.9955, 0.7927], ["Hf", 0.4616, 0.7416, 0.8705], ["Sr", 0.7831, 0.0412, 0.4511], ["O", 0.4657, 0.9746, 0.4357], ["O", 0.5751, 0.8483, 0.7384], ["Sr", 0.749, 0.9875, 0.8727], ["Sr", 0.7486, 0.7574, 0.5802], ["O", 0.5877, 0.633, 0.8867], ["O", 0.5472, 0.5374, 0.4314], ["Sr", 0.2436, 0.7604, 0.9351], ["O", 0.7916, 0.3032, 0.7147], ["Sr", 0.8909, 0.3402, 0.6511], ["Sr", 0.2885, 0.0122, 0.8597], ["O", 0.2159, 0.3738, 0.7861], ["O", 0.4185, 0.3667, 0.889], ["Sr", 0.2145, 0.5828, 0.6057]]}, "definitions": "The barrier for holes is the channel's valence edge less the insulator's, and that for electrons is the insulator's conduction edge less the channel's. By our own rule, the glass's valence edge passes over one filled level for every 20 anions, which in oxides usually puts it 0.2 to 0.7 eV under the highest, and with nitrogen can put it further. Its conduction edge passes over up to as many empty levels that are spread over fewer than ten atoms.", "run_times": ["r²SCAN and HSE06 on the channel's crystal in our DFT code (8 atoms): 44 s on 16 vCPUs (Intel Xeon).", "melt, quench and vibrations of the glass with PET-MAD, 6 runs (101 atoms): 1,676 to 2,300 s each on 4 vCPUs (AMD EPYC).", "r²SCAN relaxation of the glass in our DFT code, 6 runs (101 atoms): 177 to 841 s each on 16 vCPUs (AMD EPYC, Intel Xeon).", "levels of the glass in our DFT code, once with HSE06 and twice with dielectric-dependent PBE0, 6 runs (101 atoms): 343 to 784 s each on 16 vCPUs (AMD EPYC).", "melt and quench of the insulator on the channel with PET-MAD, 10 runs (228 atoms): 1,097 to 1,557 s each on 16 vCPUs (AMD EPYC).", "r²SCAN relaxation of the stack in our DFT code, 10 runs (228 atoms): 439 to 788 s each on 16 vCPUs (AMD EPYC, Intel Xeon)."]}